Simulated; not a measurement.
{"guest": "B", "face": "CoSi₂(110)", "about": "B in place of Si, from the face inwards. That bears on whether it gathers at the face of a growing film of CoSi2, or is buried in it. The face was cut from the crystal with a = 5.35 Å, with Co and Si outermost.", "method": "Plane-wave PAW DFT in VASP 6.6.1, with its usual datasets at 450 eV. rev-vdW-DF2 made the structures, from the proposals of the learned potential PET-MAD. RPBE, BEEF-vdW and r²SCAN+rVV10 are single points on those, with all lengths scaled to each one's own lattice. The face is an ideal one, in a small cell with no other defect, and energies are electronic unless they say otherwise. The slab is Co24Si48, 9.5 Å thick with its lowest 24 atoms held, in a cell of 0.81 nm² by 23 Å. Its k-mesh is 2×2 shifted for structures and 4×4 shifted for energies, which are extrapolated from a Gaussian smearing of 0.2 eV, and have a dipole correction. The slab's runs have no spin, and each state was tested for a magnet from one start in rev-vdW-DF2. Against rev-vdW-DF2's, lengths are +0.7% in RPBE, +0.2% in BEEF-vdW, -0.7% in r²SCAN+rVV10. The guest is counted from BH3 less 3/2 H2, in the gas, and the atom that it replaces from solid Si, which needn't be in equilibrium with this compound.", "search": "One Si atom was replaced in each of 3 of its planes. At each site, PET-MAD relaxed 32 starts up to 1.5 Å off the site, and DFT the lowest one or two that stayed within 2.4 Å of it and left the other atoms on theirs. Any structure in which whole planes of the film had slid was set aside, even if lower, since these values are for the unfaulted film. The guest may be lower between the atoms, on top of the face, or where a neighbour has filled the site, none of which is sought here, and nor is any barrier.", "known_errors": ["Our check against measurements, mostly quoted ones, had only lone atoms in pure metals, with no halogen and only two on a lattice site. It added the interstitials' zero-point energies. For the deepest H's energy against the enthalpy of solution in the bulk, in 14 cases (H), rev-vdW-DF2 was off by a mean 0.11 eV (24% of their mean size), and by 21% in the changes between them, which met our mark. The first figure is 42% in RPBE, 52% in BEEF-vdW and 23% in r²SCAN+rVV10. For the face's state against the deepest, beside the enthalpy of segregation, in 15 cases (C, S, Si and H), rev-vdW-DF2 was off by a mean 0.29 eV (23% of their mean size), and by 56% in the changes between them, which missed our mark. The first figure is 25% in RPBE, 25% in BEEF-vdW and 30% in r²SCAN+rVV10. Those on a lattice site were off by 0.70 eV (50%) and 0.75 eV (79%), against measurements that we had marked beforehand as weak.", "In random samples, the differences between a case's states and tops moved by a mean 0.01 eV (1% of their mean size) and at most 0.10 eV, in 174 cases, with two more k-points each way in rev-vdW-DF2. Lone atoms' formation energies then moved by a mean 0.01 eV (1% of their mean size) and at most 0.14 eV, in 171 cases. The Bader charges' grid wasn't tested.", "Our DFT code, a second code with its own datasets, differed on the energies between states and tops by a mean 0.02 eV (1% of their mean size) and at most 0.14 eV, in 122 cases, and in r²SCAN+rVV10 by a mean 0.02 eV (1% of their mean size) and at most 0.15 eV, in 122 cases. It didn't repeat the formation energies.", "On lattice sites, a larger slab moved those differences in rev-vdW-DF2 by a mean 0.11 eV (13% of their mean size) and at most 0.53 eV, in 18 cases, and the formation energies by a mean 0.09 eV (5% of their mean size) and at most 0.59 eV, in 20 cases.", "Between the atoms, a larger slab moved those differences in rev-vdW-DF2 by a mean 0.08 eV (4% of their mean size) and at most 0.37 eV, in 9 cases, and the formation energies by a mean 0.05 eV (4% of their mean size) and at most 0.20 eV, in 9 cases.", "With three times the starts, on the same potential, 1 of 119 states and 1 of 15 tops were new or over 0.05 eV lower."], "sites": [{"site_under_the_outermost_atoms_Å": 0.0, "the_guest_lies": "in the site", "formation_energy_eV": {"rev-vdW-DF2": 0.12, "RPBE": 0.29, "BEEF-vdW": 0.24, "r²SCAN+rVV10": 0.18, "range": "0.17 eV, 82% of their mean size", "signs": "agree"}, "energy_over_that_at_3.8_Å_eV": {"rev-vdW-DF2": -0.21, "RPBE": -0.23, "BEEF-vdW": -0.18, "r²SCAN+rVV10": -0.31, "range": "0.13 eV, 56% of their mean size", "signs": "agree"}, "in_rev-vdW-DF2": {"move_off_the_site_Å": 0.67, "height_over_the_clean_face's_outermost_atoms_Å": -0.59, "nearest_neighbours_Å": {"Co": [2.03, 2.09, 2.09], "Si": [2.31, 2.31, 2.39]}, "bader_charge_e": -0.24, "largest_move_of_a_film_atom_Å": 0.17, "it_and_its_neighbours_Å": "B 0.00 0.00 -0.59; Co -0.95 -1.34 -1.78; Co 2.01 -0.26 -0.08; Co -0.91 1.81 -0.08; Si 1.33 -1.39 -1.88; Si -1.76 0.79 -1.88; Si 1.34 1.90 -0.05"}}, {"site_under_the_outermost_atoms_Å": 1.9, "the_guest_lies": "in the site", "formation_energy_eV": {"rev-vdW-DF2": 0.04, "RPBE": 0.27, "BEEF-vdW": 0.2, "r²SCAN+rVV10": 0.08, "range": "0.23 eV, 156% of their mean size", "signs": "agree"}, "energy_over_that_at_3.8_Å_eV": {"rev-vdW-DF2": -0.28, "RPBE": -0.25, "BEEF-vdW": -0.22, "r²SCAN+rVV10": -0.41, "range": "0.19 eV, 66% of their mean size", "signs": "agree"}, "in_rev-vdW-DF2": {"move_off_the_site_Å": 0.73, "height_over_the_clean_face's_outermost_atoms_Å": -2.5, "nearest_neighbours_Å": {"Co": [1.96, 2.01, 2.01, 2.08], "Si": [2.37, 2.37, 2.37]}, "bader_charge_e": -0.17, "largest_move_of_a_film_atom_Å": 1.06, "it_and_its_neighbours_Å": "B 0.00 0.00 -2.50; Co -0.63 -0.89 -0.87; Co 1.90 -0.34 -1.95; Co -0.96 1.68 -1.95; Co -0.95 -1.35 -3.76; Si 1.33 -1.42 -3.85; Si -1.78 0.78 -3.85; Si 1.32 1.87 -1.89"}}, {"site_under_the_outermost_atoms_Å": 3.8, "the_guest_lies": "in the site", "formation_energy_eV": {"rev-vdW-DF2": 0.32, "RPBE": 0.52, "BEEF-vdW": 0.42, "r²SCAN+rVV10": 0.49, "range": "0.20 eV, 46% of their mean size", "signs": "agree"}, "in_rev-vdW-DF2": {"move_off_the_site_Å": 0.57, "height_over_the_clean_face's_outermost_atoms_Å": -4.27, "nearest_neighbours_Å": {"Co": [2.02, 2.04, 2.04, 2.05], "Si": [2.38, 2.4, 2.4]}, "bader_charge_e": -0.17, "largest_move_of_a_film_atom_Å": 0.85, "it_and_its_neighbours_Å": "B 0.00 0.00 -4.27; Co -0.67 -0.95 -2.62; Co 1.95 -0.30 -3.77; Co -0.93 1.74 -3.77; Co -0.92 -1.30 -5.58; Si 1.35 1.91 -3.83; Si 1.36 -1.36 -5.71; Si -1.73 0.83 -5.71"}}], "run_times": ["rev-vdW-DF2 single points on a crystal at several volumes in VASP, 2 runs (2 to 3 atoms): 390 to 395 s each on 16 vCPUs (AMD EPYC).", "RPBE single points on a crystal at several volumes in VASP, 2 runs (2 to 3 atoms): 23 to 37 s each on 16 vCPUs (AMD EPYC).", "BEEF-vdW single points on a crystal at several volumes in VASP, 2 runs (2 to 3 atoms): 395 to 445 s each on 16 vCPUs (AMD EPYC).", "r²SCAN+rVV10 single points on a crystal at several volumes in VASP, 2 runs (2 to 3 atoms): 148 to 367 s each on 16 vCPUs (AMD EPYC).", "a search with the learned potential PET-MAD, 4 runs (72 atoms): 59 to 108 s each on 16 vCPUs (AMD EPYC, Intel Xeon).", "rev-vdW-DF2 relaxation of a slab in VASP, with the learned potential PET-MAD choosing the steps, 7 runs (72 atoms): 403 to 514 s each on 16 vCPUs (AMD EPYC).", "rev-vdW-DF2 single point on a slab in VASP, with Bader's charges by critic2, 6 runs (72 atoms): 519 to 744 s each on 16 vCPUs (AMD EPYC).", "RPBE, BEEF-vdW and r²SCAN+rVV10 single points on a slab in VASP, 4 runs (72 atoms): 1,861 to 2,940 s each on 16 vCPUs (AMD EPYC, Intel Xeon).", "rev-vdW-DF2 test for spin in VASP, 4 runs (72 atoms): 683 to 1,066 s each on 16 vCPUs (AMD EPYC, Intel Xeon).", "rev-vdW-DF2 relaxation of a molecule, and its single points in four functionals, in VASP, 2 runs (2 to 4 atoms): 132 to 462 s each on 16 vCPUs (AMD EPYC)."]}